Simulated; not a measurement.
{"formula": "Sr2Ni3IrSb4", "space_group": "P-4m2", "property": "magnetic moments under pressure", "method": {"name": "r²SCAN, from cells of slightly less and more volume with the shape and atoms relaxed, at 0 K", "program": "dft", "known_error": "In our tests of r²SCAN on three strongly magnetic metals, the net moment's fall with pressure was within 12% of the measured one in two of them, but three times too small in YFe₂, and in 29 crystals whose d ln m/d ln V was 1 or more, another meta-GGA found no magnetic order in half, and typically differed by a factor of two in the rest."}, "notes": ["The values leave out spin–orbit coupling."], "caution": "Some of these results are doubtful; see the notes after them.", "values": {"log_moment_slope_with_log_volume": null, "hydrostatic_bulk_modulus_GPa": 88.5}, "structure": {"cell": {"a": 4.522, "c": 10.275}, "sites": [["Sr", "2g", 0, 0.5, 0.2458], ["Ni", "1a", 0, 0, 0], ["Ni", "2g", 0, 0.5, 0.6201], ["Ir", "1b", 0.5, 0.5, 0], ["Sb", "1c", 0.5, 0.5, 0.5], ["Sb", "1d", 0, 0, 0.5], ["Sb", "2g", 0, 0.5, 0.8691]], "relaxed_in": "r²SCAN", "starting_structure": "a calculated one from the Alexandria database"}, "ground_state": {"method": "r²SCAN", "program": "dft", "energy_above_hull_meV_per_atom": 47, "magnetic_order": "ferromagnetic", "kind_of_order_is_decided_in_this_method": false}, "notes_on_the_results": {"notes": ["With 2% less and more volume (steps of 0.02 in ln V), and the shape and atoms relaxed, in the same magnetic order, the pressure changes by +1.86 and −1.69 GPa, which is a bulk modulus of 88.5 GPa. Each 1% of volume changes a by 0.40% and c by 0.21%.", "The moments are too weak for a slope, at 0.014 μB per atom. From the squeezed cell to the stretched one, the integral of the spin density's size is 0.013, 0.014 and 0.000 μB per atom.", "Its elastic constants didn't settle whether the structure is mechanically stable, and these results are for it with its symmetry kept.", "The remaining notes are on the crystal's structure and ground state.", "The magnetic order is undecided, since the lowest states are too close to rank with confidence. DFT often gives a metal weak moments that the real one lacks, so this one's may not be real."]}, "run_times": {"this_property": ["r²SCAN relaxation in a fixed cell, 10 runs (10 atoms, 432 k-points, spin-polarised): from 30 s (2 steps) to 2.1 min (3 steps) on 16 vCPUs, summing to 14 min."]}}